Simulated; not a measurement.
{"formula": "TaPd8Al2", "space_group": "Immm", "property": "electric field gradients and quadrupole couplings", "method": {"name": "r²SCAN", "program": "our DFT code", "known_error": "In our tests on 74 crystals, 83 quadrupole couplings of various elements lay typically 10% from the measured ones, and within 25% four times in five, though small ones can be far off."}, "notes": ["The gradients are for atoms at rest. Vzz is the tensor's principal value of largest size. A coupling is the size of eQVzz/h, for the isotope's tabulated quadrupole moment Q (Stone, IAEA, INDC(NDS)-0833, 2021). A site's number counts its element's sites in the structure's order.", "Spin–orbit coupling is left out, which can move the gradients at and beside Ta. In our tests it moved some heavy elements' by next to nothing, and Bi's in Bi₂Se₃ by over half."], "caution": "Some of these results are doubtful; see the notes after them.", "structure": {"cell": {"a": 3.983, "b": 6.884, "c": 12.144}, "sites": [["Ta", "2a", 0, 0, 0], ["Pd", "4h", 0, 0.2028, 0.5], ["Pd", "4j", 0.5, 0, 0.1471], ["Pd", "8l", 0, 0.2768, 0.1635], ["Al", "4i", 0, 0, 0.3147]], "relaxed_in": "r²SCAN", "starting_structure": "a calculated one from the Alexandria database"}, "values": {"sites": {"Ta": {"Vzz_1e21_V_per_m2": -2.48, "asymmetry": 0.63, "isotope": "181Ta", "quadrupole_coupling_size_MHz": 190, "highest_NQR_line_MHz": 38.9}, "Pd1": {"Vzz_1e21_V_per_m2": -6.92, "asymmetry": 0.16, "isotope": "105Pd", "quadrupole_coupling_size_MHz": 110, "highest_NQR_line_MHz": 33.0}, "Pd2": {"Vzz_1e21_V_per_m2": -9.42, "asymmetry": 0.36, "isotope": "105Pd", "quadrupole_coupling_size_MHz": 150, "highest_NQR_line_MHz": 44.0}, "Pd3": {"Vzz_1e21_V_per_m2": 2.55, "asymmetry": 0.93, "isotope": "105Pd", "quadrupole_coupling_size_MHz": 40.6, "highest_NQR_line_MHz": 10.9}, "Al": {"Vzz_1e21_V_per_m2": 1.06, "asymmetry": 0.51, "Vzz_axis": "along c", "isotope": "27Al", "quadrupole_coupling_size_MHz": 3.75, "highest_NQR_line_MHz": 1.08}}}, "ground_state": {"method": "r²SCAN", "program": "our DFT code", "energy_above_hull_meV_per_atom": 35, "magnetic_order": "none"}, "notes_on_the_results": {"notes": ["By Löwdin's projections, Al's p orbital along the axis of Vzz holds 0.73 electrons, and the two across it 0.76 each on average. These counts move charge from anions to cations, so they compare only between sites with like neighbours, and to about 0.03 electron. In our tests an imbalance of under 0.2 electron followed the gradient poorly.", "The gradient at Pd1, Pd2 and Pd3 is what is left of large parts that cancel. In our repeats of gradients over 0.3 × 10²¹ V/m² that passed our other checks, our DFT code's and VASP's sizes differed by over a quarter at 3 of 36 sites of Pd and 12 of 55 of Pt.", "At Ta, Pd1, Pd2 and Pd3, a coarser mesh of k-points may change the gradient by up to a quarter, or by 0.04 × 10²¹ V/m² where it is small.", "Where the asymmetry is near 1, Vzz's sign and axis say little."]}, "run_times": {"this_property": ["Our DFT code, r²SCAN single point with electric field gradients (11 atoms, 1,152 k-points): 18 s on 16 vCPUs (AMD EPYC).", "Our DFT code, r²SCAN single point with electric field gradients (11 atoms, 540 k-points): 23 s on 4 vCPUs (Intel Xeon).", "Our DFT code, r²SCAN single point (11 atoms, 540 k-points): 40 s on 4 vCPUs (AMD EPYC).", "Together these used 9.0 vCPU-minutes."]}}